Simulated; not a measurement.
{"formula": "LaHfNbN3", "space_group": "P2_1/m", "property": "optical response and colour of a metal", "method": {"name": "r²SCAN", "program": "dft", "known_error": "In our tests on 21 metals, its reflectance near 633 nm missed the measured one by 4 percentage points in the median, but by 19 to 28 in copper, TiN and AuAl₂, and in an earlier test by 38 in VN."}, "notes": ["The spectrum is that of independent particles, without local fields or spin–orbit coupling. The free electrons' damping isn't calculated, but taken as 0.1 eV. The transitions between bands are smeared by 0.1 eV, and their lifetimes, which would smooth peaks and dips, are left out.", "A reflectance is a flat surface's at normal incidence, and the colour is that of its mirror reflection in daylight. They and ε are means over polarisations. The film is free-standing and has that mean ε, and the sunlight is AM1.5G. The sphere is far smaller than the wavelength, and a value for a range is a mean over photon energy.", "r²SCAN misplaces the f levels of La, so the transitions from or to them are unreliable.", "The lowest plasmon is taken as the first energy at which ε₁ rises through zero with an ε₂ under 2, or under 5 if that zero is sharp. The strongest peak of energy loss can lie far higher. Over 8 eV ε₁ often grazes zero, so the plasmon can be many eV wide, and another zero could have counted. Its energy hasn't been tested against measurement."], "values": {"unscreened_plasma_energy_of_free_electrons_eV": 2.56, "least_unscreened_plasma_energy_over_polarisations_eV": 1.84, "polarisation_of_plasmon_and_onset": "in the direction in which the crystal conducts best", "lowest_plasmon_eV": 13.79, "interband_onset_eV": null, "reflectance_percent": {"450 nm": 37, "550 nm": 34, "633 nm": 36, "650 nm": 37}, "permittivity_at_633_nm": {"ε1": 6.2, "ε2": 10}, "interband_ε2": {"0.5 eV": 34, "0.75 eV": 18, "1 eV": 13, "1.25 eV": 9.7, "1.5 eV": 10, "2 eV": 9.8, "3 eV": 9.9, "5 eV": 5.8}, "colour_CIELAB": {"L*": 65, "a*": 2, "b*": -2, "C*": 3}, "sunlight_absorbed_by_an_opaque_piece_percent": 60, "daylight_through_a_10_nm_film_percent": 42, "width_of_hyperbolic_range_eV": 0.0, "absorption_of_a_small_sphere_in_water_um2_per_um3": {"400 to 700 nm": 13, "700 to 1350 nm": 7.5}, "mean_interband_ε2_from_800_to_2500_nm": 15}, "structure": {"cell": {"a": 5.754, "b": 3.31, "c": 8.585, "beta": 103.38}, "sites": [["La", "2e", 0.1443, 0.25, 0.192], ["Hf", "2e", 0.7318, 0.25, 0.4502], ["Nb", "2e", 0.3804, 0.25, 0.8641], ["N", "2e", 0.0657, 0.25, 0.6492], ["N", "2e", 0.5321, 0.25, 0.6462], ["N", "2e", 0.7379, 0.25, 0.014]], "relaxed_in": "r²SCAN", "starting_structure": "a calculated one from the Alexandria database"}, "ground_state": {"method": "r²SCAN", "program": "dft", "energy_above_hull_meV_per_atom": 31, "magnetic_order": "none"}, "notes_on_the_results": {"notes": ["The free electrons' plasma energy is 2.56 eV (3.2 along b, 2.5 at 29° from a and 1.8 at 42° from c). The plasmon is given for light polarised in the direction in which the crystal conducts best. That polarisation's ε₁ first rises through zero at 1.05 eV, but with an ε₂ of 9.4 that is too damped to count as a plasmon. The lowest zero that is sharp, or has little loss, is the plasmon at 13.79 eV.", "For light polarised in the direction in which the crystal conducts best, the ε₂ of the transitions between bands is already over 1 at 0.3 eV, the lowest energy that is looked at, so no onset is given. A clear window, in which it stays under 1 just above the plasmon, is looked for only where the plasmon lies under 5 eV.", "At 633 nm, depending on the polarisation, the reflectance runs from 34 to 40%, a contrast of 6 points.", "Between 0.5 and 5 eV, a small sphere of it in water absorbs with its most prominent peak at 3.91 eV, where its cross-section for each volume is 33 μm² per μm³ and ε is 2.1 + 5.7i for the polarisation that absorbs most. The sphere's plasmon needs ε₁ near −3.5 and a small ε₂.", "From 0.3 eV, the lowest energy that is looked at, to 1.04 eV, ε₁ is negative for one polarisation and positive for another. But to count as hyperbolic it has to be larger in size than ε₂ in both, and no such range is 0.05 eV wide. Within that stretch it comes nearest at 0.60 eV, where ε is −28 + 25i along b and 16 + 31i nearly perpendicular to the ab plane."]}, "run_times": {"this_property": ["r²SCAN single point with independent-particle optics (12 atoms, 396 k-points, 198-point k-mesh for the optics, 161 bands, k·p interpolation between the k-points): 45 s on 16 vCPUs (AMD EPYC)."]}}